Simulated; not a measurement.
{"formula": "ScIrPtGa", "space_group": "Pmmm", "property": "electric field gradients and quadrupole couplings", "method": {"name": "r²SCAN", "program": "dft", "known_error": "These runs use's own PAW data, which differ from the ground state's."}, "notes": ["The gradients are for atoms at rest. Vzz is the tensor's principal value of largest size. A coupling is the size of eQVzz/h, for the isotope's tabulated quadrupole moment Q (Stone, IAEA, INDC(NDS)-0833, 2021).", "Spin–orbit coupling is left out, which can move the gradients at and beside Ir and Pt. In our tests it moved some heavy elements' by next to nothing, and Bi's in Bi₂Se₃ by over half.", "We haven't compared a gradient at Pt with measurement, so the known error doesn't cover it."], "caution": "Some of these results are doubtful; see the notes after them.", "structure": {"cell": {"a": 3.613, "b": 4.128, "c": 4.155}, "sites": [["Sc", "1a", 0, 0, 0], ["Ir", "1f", 0.5, 0.5, 0], ["Pt", "1d", 0.5, 0, 0.5], ["Ga", "1g", 0, 0.5, 0.5]], "relaxed_in": "r²SCAN", "starting_structure": "a calculated one from the Alexandria database"}, "values": {"sites": {"Sc": {"Vzz_1e21_V_per_m2": -2.61, "asymmetry": 0.51, "isotope": "45Sc", "quadrupole_coupling_size_MHz": 13.9, "highest_NQR_line_MHz": 2.9}, "Ir": {"Vzz_1e21_V_per_m2": 13.1, "asymmetry": 0.37, "Vzz_axis": "along a", "isotope": "191Ir", "quadrupole_coupling_size_MHz": 258, "highest_NQR_line_MHz": 132}, "Pt": {"Vzz_1e21_V_per_m2": 17.6, "asymmetry": 0.53}, "Ga": {"Vzz_1e21_V_per_m2": -2.56, "asymmetry": 0.62, "isotope": "69Ga", "quadrupole_coupling_size_MHz": 10.6, "highest_NQR_line_MHz": 5.62}}}, "ground_state": {"method": "r²SCAN", "program": "dft", "energy_above_hull_meV_per_atom": 61, "magnetic_order": "none"}, "notes_on_the_results": {"notes": ["By Löwdin's projections in the DFT code, Ir's d orbitals hold 8.11 electrons, and dxy + dx²−y² − (dxz + dyz)/2 − dz² is −0.07, with z along the axis of Vzz. These counts move charge from anions to cations, so they compare only between sites with like neighbours, and to about 0.03 electron. A positive imbalance makes Vzz more positive, but uneven p orbitals, which aren't counted, often outweigh it.", "The gradient at Pt is what is left of large parts that cancel.", "The gradient at Ir is less sure than the known error says.", "At Sc, Pt and Ga, a coarser mesh of k-points may change the gradient by up to a quarter, or by 0.04 × 10²¹ V/m² where it is small."]}, "run_times": {"this_property": ["r²SCAN single point with electric field gradients (4 atoms, 15,884 k-points): 78 s on 4 vCPUs (Intel Xeon).", "r²SCAN single point with electric field gradients on a coarser k-mesh as a check (4 atoms, 6,272 k-points): 67 s on 4 vCPUs (Intel Xeon).", "r²SCAN single point (4 atoms, 3,168 k-points): 31 s on 4 vCPUs (AMD EPYC).", "Together these used 12 vCPU-minutes."]}}